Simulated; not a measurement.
{"film": "amorphous In–Ga–Zn oxide (In:Ga:Zn = 3:1:1)", "defect": "an oxygen vacancy", "method": "Plane-wave PAW DFT in VASP 6.6.1, with the potentials In_d, Ga_d_GW, Zn, O and H, at 450 eV, in a periodic amorphous cell of about 72 metal atoms, made self-consistent at the one k-point (¼, ¼, ¼). Each run begins with a rough one in PBEsol, which in a charged cell gives a BRMIX warning, as it starts from neutral atoms. Every run is a single point at a structure that r²SCAN relaxed in our DFT code, in a cell that a learned potential had quenched. A defect's structure is a minimum from a search about one site. It needn't be the lowest there, nor its charge the stable one. The cell has one defect for about 100 O, and a uniform background cancels any charge. Its O are matched to the perfect film's by the least movement, which also names any vacant site, and a distance from the defect is from the nearest of that site and its H. r²SCAN and LAK are meta-GGAs, and HSE06 is a screened hybrid. A shift is a core electron's binding energy, as XPS sees it, less its element's mean in the perfect cell. An initial-state shift has no hole, and is that of the depth of r²SCAN's 1s level, for the metals too. A shift with the hole comes from the cost in total energy of taking an electron from one atom's O 1s, In 3d, Ga 2p or Zn 2p shell and out of the cell, while the valence electrons relax, without spin, and the atoms and the other core electrons are held. That cost less the 1s level's depth is set against its mean over eight O, or two atoms of that metal, drawn at random from the perfect cell, and the difference is added to the initial-state shift. A defect's cell is aligned with the perfect one on the levels of the half of the atoms that lie furthest from the defect. The atoms described are any hydroxyl's O, the nearest metal to any H on metal and, where electrons are trapped, the nearby metal or pair of metals whose spheres gain most s electrons in r²SCAN. Beside an H, those must also match the metals that hold the electrons in our DFT code. If that leaves no O or no metal, the most changed one is added, which is that within 4 Å whose 1s level the defect moves most, up or down. In, Ga and Zn count as bonded to O within 2.65, 2.35 and 2.5 Å, and to H within 2.45, 2.2 and 2.25, and H to O within 1.3.", "film's_making": "The film is modelled by 8 cubic, periodic and stoichiometric cells of 168 atoms, with no surface and no hydrogen of their own. A learned potential cooled each from a melt, at 10 K/ps from 1,900 to 700 K, at no pressure. r²SCAN relaxed the cells to zero pressure, though a cube keeps a shear stress of about 1 GPa, and aged them: it put a vacancy (neutral, and +2) or a proton at each O, or a hydride beside each metal atom, relaxed, undid that and relaxed again, and kept any form that was over 0.04 eV lower with no O–O or metal–metal bond. A wider search can still find lower ones. A sputtered or ALD film isn't made so, and its structure may differ.", "known_errors": "An initial-state shift can have the wrong sign beside a defect: in our first 450 or so defects, r²SCAN's hole added 0.4 to 1.0 eV at a hydroxyl, and took 0.3 to 1.0 eV from a metal with trapped electrons, 0.2 ± 0.1 from a hydride's metal and 0.1 ± 0.2 from an O beside a vacancy. Beside a charged defect that was alone, with no free carriers, the shifts would be roughly 0.2 eV higher for each positive charge and lower for each negative one, which can be 100% of them, and that isn't added. The few drawn atoms leave the zero of the shifts with a hole unsure by about 0.04 eV, or 8% of a shift of 0.5 eV. In five defects' cells, a cutoff of 600 eV or four k-points moved r²SCAN's shifts by at most 0.01 eV, or 2% of their mean size. Between gases, such shifts were within about 5% of those of PySCF with all electrons, though each metal had only two or three gases. No larger cell was tried, and no second code has repeated a film.", "lab_check": "Against hydroxyls' measured O 1s shifts in eight crystalline hydroxides and oxyhydroxides, r²SCAN's were 14% (0.16 eV) off on average, mostly too small, which passes our bar of 25%. LAK's and HSE06's were 12% off. In amorphous InGaZnO₄, ZnGa₂O₄ and ZnAl₂O₄, seven separations of O 1s from a metal's line, less the same in that metal's own oxide, were 92% (0.23 eV) off in r²SCAN, which misses that bar, though the sources themselves scatter by 0.1 to 0.3 eV. The shifts of metal–metal bonds in GaSe and InSe had the right sign and were 33% too small, but are too few for a test. No shift at a vacancy or a hydride was checked.", "series": "XPS shifts: oxygen vacancies in amorphous In–Ga–Zn oxide (In:Ga:Zn = 3:1:1)", "cell": {"name": "cell 8, site 148", "atoms_with_no_defect": "In42 Ga14 Zn14 O98", "side_Å": 12.97, "film's_density_g/cm³": 6.27}, "charge": "0", "metals_about_the_vacant_site_in_the_perfect_film": "InGa2", "atoms_within_4_Å_of_the_defect_or_described_below,_by_their_numbers_in_this_cell,_xyz_in_Å": "the vacant site: 0.00 0.00 0.00; In 21: 0.91 -0.78 0.73; Ga 50: -1.18 1.15 0.78; Ga 55: -0.70 0.11 -2.15; O 166: -1.92 -0.85 -1.09; O 150: -1.27 1.86 -1.11; O 90: 2.74 0.16 0.21; O 161: 0.28 -2.76 0.00; O 114: 1.03 1.04 -2.40; O 84: -1.12 0.64 2.75; O 141: 0.17 -1.58 -2.61; O 116: 1.35 2.76 0.19; O 140: 1.67 -0.96 2.68; O 77: -3.12 0.73 1.01; In 39: -1.32 -2.77 -1.62; O 133: -1.23 2.94 1.40; In 30: 2.97 -0.13 -1.84; In 0: 0.43 3.16 -1.60; O 132: -1.57 -2.18 2.59; Zn 68: -1.11 -3.36 1.23; O 153: 2.94 -2.21 -1.25; In 4: -2.90 -0.63 2.58; O 91: -1.91 0.84 -3.37; In 36: 3.28 2.20 0.51", "about_this_form": ["In r²SCAN this form's highest filled level lies over the conduction edge or within 0.3 eV of it, so in a larger cell the band may take its electrons."], "atoms": [{"line": "O 1s of atom 153", "is": "the most changed O within 4 Å", "neighbours_(and_how_many_O_each_metal_has)": "In at 2.03 Å (5 O), In at 2.04 Å (5 O), In at 2.16 Å (6 O)", "from_the_defect_Å": 3.88, "in_the_perfect_film": "In at 2.09 Å (6 O), In at 2.10 Å (5 O), In at 2.29 Å (6 O), In at 2.29 Å (5 O)", "moved_from_there_Å": 0.24, "initial-state_shift_in_r²SCAN_eV": -0.6, "of_which_the_change_from_the_perfect_film_eV": -0.6, "shift_with_the_hole_eV": {"r²SCAN": -0.62, "LAK": -0.63, "HSE06": -0.63}}, {"line": "In 3d of atom 21", "is": "a metal with a share of the trapped electrons", "neighbours": "O at 2.10, 2.12 and 2.21 Å; nearest metal Ga at 2.85 Å", "from_the_defect_Å": 1.4, "in_the_perfect_film": "O at 2.07, 2.14, 2.15, 2.16 and 2.29 Å; nearest metal In at 3.19 Å", "moved_from_there_Å": 0.85, "s_electrons_gained_in_r²SCAN": 0.17, "initial-state_shift_in_r²SCAN_eV": 0.03, "of_which_the_change_from_the_perfect_film_eV": 0.28, "shift_with_the_hole_eV": {"r²SCAN": -0.66, "LAK": -0.73, "HSE06": -0.8}}, {"line": "Ga 2p of atom 50", "is": "a metal with a share of the trapped electrons", "neighbours": "O at 1.90, 1.99, 2.02 and 2.04 Å; nearest metal In at 2.85 Å", "from_the_defect_Å": 1.82, "in_the_perfect_film": "O at 1.85, 1.90, 1.97, 2.00 and 2.01 Å; nearest metal Zn at 2.90 Å", "moved_from_there_Å": 0.07, "s_electrons_gained_in_r²SCAN": 0.07, "initial-state_shift_in_r²SCAN_eV": 0.17, "of_which_the_change_from_the_perfect_film_eV": 0.44, "shift_with_the_hole_eV": {"r²SCAN": -0.52, "LAK": -0.56, "HSE06": -0.61}}], "other_atoms_within_4_Å": {"columns": "the atom (and its neighbours), its distance from the defect in Å, its initial-state shift in r²SCAN, and the change in that from the perfect film, in eV", "rows": ["Ga 55 (5 O, was 6 O) 2.26 0.01 0.33", "O 166 (InGaZn) 2.37 -0.49 0.49", "O 150 (InGa3) 2.52 0.20 0.34", "O 90 (In3) 2.76 -0.73 0.20", "O 161 (In3Zn) 2.78 -0.05 0.08", "O 114 (In2Ga2) 2.81 0.48 0.14", "O 84 (In2GaZn) 3.04 -0.39 -0.01", "O 141 (In2Ga, was In3Ga) 3.06 -0.24 0.02", "O 116 (In3) 3.08 -0.58 0.09", "O 140 (In3) 3.30 -0.30 -0.10", "O 77 (InGa2) 3.36 0.30 0.04", "In 39 (6 O) 3.47 -0.43 0.03", "O 133 (In2GaZn) 3.48 -0.23 0.09", "In 30 (6 O) 3.50 -0.15 -0.11", "In 0 (6 O) 3.57 0.04 0.09", "O 132 (In2Zn) 3.73 -0.22 0.01", "Zn 68 (4 O) 3.75 -0.21 0.04", "In 4 (5 O) 3.93 -0.43 -0.05", "O 91 (InGa2) 3.97 -0.28 0.27", "In 36 (6 O) 3.98 -0.09 0.12"]}, "initial-state_shifts_in_r²SCAN_of_the_cell's_97_O": {"mean_change_from_the_perfect_film_of_the_14_within_4_Å_eV": 0.08, "greatest_eV": {"here": 0.93, "at_the_same_sites_in_the_perfect_film": 0.95}, "number_over_+0.8_eV": {"here": 2, "at_the_same_sites_in_the_perfect_film": 2}}, "mean_seconds_for_one_hole_on_16_vCPUs,_with_the_last_two_starting_from_r²SCAN's_orbitals": {"the start in PBEsol": 266, "r²SCAN": 454, "LAK": 546, "HSE06": 3202}, "run_times": ["r²SCAN ground state, with core levels and field gradients, in VASP, 2 runs (167 to 168 atoms): 438 to 690 s each on 16 vCPUs (AMD EPYC, Intel Xeon).", "single points with a core hole in r²SCAN, then LAK, then HSE06, in VASP, 3 runs (167 atoms): 3,655 to 4,886 s each on 16 vCPUs (AMD EPYC).", "LAK ground state, with core levels and field gradients, in VASP (167 atoms): 540 s on 16 vCPUs (AMD EPYC).", "HSE06 ground state, with core levels and field gradients, in VASP (167 atoms): 3,318 s on 16 vCPUs (AMD EPYC)."]}